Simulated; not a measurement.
{"formula": "C11H11BrO2", "space_group": "P-1", "property": "relaxed structure and formation energy", "method": {"name": "r²SCAN+rVV10", "program": "dft", "known_error": "On molecular and organic crystals with hydrogen in our tests, none with a Hubbard U, it put 14 formation energies 0.1 eV per atom below their measured enthalpies, and made volumes 5% too small, on average. Its competing phases and elements may have used any of our builds. Put on one zero, their energies agreed within 0.13 meV per atom in nine of ten, but about one magnetic run in fifty ended in another state."}, "notes": ["The hull is built from a list of measured and predicted phases of these elements, in the same method. Most of those were relaxed by a learned potential and then loosely by DFT, which in a few left the potential's cell as it was.", "The formation energy leaves out zero-point energy, which matters with so much hydrogen.", "The cohesive energy is relative to free atoms, and not to free molecules.", "An organic compound can lie far above the hull and still keep, since its bonds change only over high barriers.", "The groups are judged by their atoms' distances, and leave out bonds to metals.", "A label such as C1 counts that element's sites, in the structure's order.", "The formation energy is relative to graphite, H₂ molecules, O₂ molecules and solid Br₂.", "Our list of phases has no other structure of this formula, so none was compared.", "In a crystal of molecules, the gap in r²SCAN+rVV10 was typically 35 to 45% narrower than by G₀W₀ in our tests."], "structure": {"cell": {"a": 6.031, "b": 7.484, "c": 11.771, "alpha": 80.08, "beta": 89.45, "gamma": 70.8}, "sites": [["C", "2i", 0.0146, 0.075, 0.162], ["C", "2i", 0.1688, 0.8677, 0.3382], ["C", "2i", 0.1871, 0.8521, 0.9211], ["C", "2i", 0.1968, 0.7119, 0.0109], ["C", "2i", 0.2625, 0.3901, 0.7978], ["C", "2i", 0.2774, 0.545, 0.7173], ["C", "2i", 0.3683, 0.4714, 0.183], ["C", "2i", 0.3808, 0.6271, 0.1017], ["C", "2i", 0.4296, 0.3057, 0.8883], ["C", "2i", 0.4613, 0.6164, 0.7272], ["C", "2i", 0.4736, 0.7869, 0.6459], ["H", "2i", 0.0512, 0.6557, 0.0171], ["H", "2i", 0.1311, 0.7497, 0.3932], ["H", "2i", 0.1689, 0.9789, 0.3876], ["H", "2i", 0.1209, 0.3337, 0.7889], ["H", "2i", 0.1444, 0.6114, 0.6473], ["H", "2i", 0.2277, 0.4136, 0.1742], ["H", "2i", 0.326, 0.9142, 0.9049], ["H", "2i", 0.3385, 0.8161, 0.3006], ["H", "2i", 0.3081, 0.8715, 0.5988], ["H", "2i", 0.4139, 0.187, 0.9514], ["H", "2i", 0.4534, 0.1232, 0.3138], ["O", "2i", 0.0171, 0.0551, 0.7504], ["O", "2i", 0.1906, 0.1214, 0.1561], ["Br", "2i", 0.3063, 0.2924, 0.4789]], "relaxed_in": "r²SCAN+rVV10", "before_relaxation": {"source": "a measured one from the Crystallography Open Database", "space_group": "P-1", "cell": {"a": 6.158, "b": 7.839, "c": 12.06, "alpha": 77.58, "beta": 88.82, "gamma": 71.59}, "sites": [["C", "2i", 0.0086, 0.0768, 0.1633], ["C", "2i", 0.1559, 0.8664, 0.3357], ["C", "2i", 0.1848, 0.8527, 0.9216], ["C", "2i", 0.1992, 0.7144, 0.0065], ["C", "2i", 0.2814, 0.3837, 0.7999], ["C", "2i", 0.297, 0.5348, 0.7202], ["C", "2i", 0.3669, 0.4784, 0.1788], ["C", "2i", 0.3775, 0.631, 0.0988], ["C", "2i", 0.4417, 0.3018, 0.8898], ["C", "2i", 0.4727, 0.6062, 0.731], ["C", "2i", 0.4857, 0.7731, 0.6492], ["H", "2i", 0.0825, 0.6622, 0.009], ["H", "2i", 0.1261, 0.7645, 0.3863], ["H", "2i", 0.1586, 0.9574, 0.3772], ["H", "2i", 0.1623, 0.337, 0.7929], ["H", "2i", 0.1895, 0.5886, 0.6594], ["H", "2i", 0.2483, 0.4311, 0.1717], ["H", "2i", 0.2991, 0.9079, 0.9145], ["H", "2i", 0.3014, 0.8237, 0.3031], ["H", "2i", 0.3339, 0.8453, 0.6156], ["H", "2i", 0.429, 0.2008, 0.9432], ["H", "2i", 0.4606, 0.1518, 0.3107], ["O", "2i", 0.0207, 0.0539, 0.753], ["O", "2i", 0.1749, 0.1278, 0.1593], ["Br", "2i", 0.3062, 0.2924, 0.4716]]}}, "values": {"formation_energy_eV_per_atom": -0.181, "energy_above_hull_meV_per_atom": 194, "cohesive_energy_eV_per_atom": 4.89, "band_gap_eV": 2.87, "gap_is_direct": false, "least_direct_gap_eV": 2.91, "density_g_per_cm3": 1.72, "volume_Å3_per_atom": 9.87, "magnetic_order": "none", "covalent_groups_of_non_metals_per_formula_unit": {"C11H11BrO2": 1}, "dimensions_of_bonding": 0, "is_polar": false, "nearest_neighbours_Å": {"C–H": 1.08, "C–O": 1.22, "C–C": 1.34, "C–Br": 2.0}, "neighbours": {"C1": "2 O at 1.22 and 1.35 Å and 1 C at 1.46 Å", "C2": "3 H at 1.09 Å and 1 O at 1.44 Å", "C3, C4, C5, C6, C7 and C9": "1 H at 1.08 to 1.09 Å and 2 C at 1.34 to 1.46 Å (C–C–C 120 to 127°)", "C8 and C10": "3 C at 1.39 to 1.48 Å", "C11": "2 H at 1.09 Å (111° apart), 1 C at 1.48 Å and 1 Br at 2.00 Å (C–C–Br 111°)", "H1, H2, H3, H4, H5, H6, H7, H8, H9, H10 and H11": "1 C at 1.08 to 1.09 Å", "O1": "2 C at 1.35 and 1.44 Å (115° apart)", "O2": "1 C at 1.22 Å", "Br": "1 C at 2.00 Å"}, "lowest_mixture_of_other_formulas": [{"formula": "C", "share_of_atoms": 0.38}, {"formula": "CH4", "space_group": "I-43m", "share_of_atoms": 0.3, "formation_energy_eV_per_atom": -0.258, "structure_is_from": "the Materials Project"}, {"formula": "(H3O)Br·2H2O", "space_group": "Cc", "share_of_atoms": 0.22, "formation_energy_eV_per_atom": -0.978, "structure_is_from": "the Materials Project"}, {"formula": "(H3O)Br", "space_group": "R3m", "share_of_atoms": 0.1, "formation_energy_eV_per_atom": -0.827, "structure_is_from": "the Materials Project"}], "energy_above_that_mixture_meV_per_atom": 194}, "measured": ["Measured at 300 K: a = 6.158 Å, b = 7.839 Å, c = 12.060 Å, α = 77.58°, β = 88.82° and γ = 71.59° (Ren et al., Acta Crystallographica E, 2007; COD 2213258). The relaxed volume is 8.4% smaller. In the measured cell, the relaxed fractional coordinates put every atom but H within 0.13 Å of its measured place, and every H within 0.30 Å. A measured place of H is often rough, above all where it was found with X-rays, which hardly see H and put it too near the atom that it is bonded to."], "notes_on_the_results": {"notes": ["DFT reaches this structure both by itself and after a learned potential has taken the relaxation's first steps. No distortion of lower symmetry was looked for, except any that an order of spins or orbitals brings, so the crystal may be unstable against one.", "Its volume ends 8% smaller than in the measured structure from which it began. The calculation leaves out thermal and zero-point expansion.", "The strongest bonds, judged by their lengths, form separate C₁₁H₁₁O₂Br groups, and the shortest contact between those is H–O at 2.32 Å. Between atoms other than H it is C–O at 3.20 Å.", "No moments survive from a start with parallel spins.", "The band gap is indirect, from the zone-boundary point k = (0.5, 0.5, 0) to Γ. The least direct gap lies at Γ. Here k is in the reciprocal axes of the conventional cell."]}, "run_times": {"relaxation_and_ground_state": ["The learned potential PET-MAD, first guess at the structure, which DFT may not use (50 atoms): 33 s on 4 vCPUs (AMD EPYC).", "r²SCAN+rVV10 single point, 2 runs (50 atoms, 24 k-points, spin-polarised): 13 to 14 s each on 16 vCPUs (Intel Xeon).", "r²SCAN+rVV10 relaxation, 5 runs (50 atoms): from 13 s (24 k-points, 2 steps) to 33 s (24 k-points, 14 steps) on 16 vCPUs (Intel Xeon), summing to 1.8 min.", "r²SCAN+rVV10 single point with band energies, 2 runs (50 atoms, 24 k-points): 9 s (bands at 22 k-points) and 12 s (bands at 87 k-points) on 16 vCPUs.", "Together these used 44 vCPU-minutes."]}}